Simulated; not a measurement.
{"formula": "Ba2Mn2O5", "space_group": "Imma", "property": "magnetic moments under pressure", "method": {"name": "r²SCAN+U (U = 1.7 eV on Mn), from cells of slightly less and more volume with the shape and atoms relaxed, at 0 K", "program": "dft", "known_error": "In our tests of r²SCAN on three strongly magnetic metals, the net moment's fall with pressure was within 12% of the measured one in two of them, but three times too small in YFe₂, and in 29 crystals whose d ln m/d ln V was 1 or more, another meta-GGA found no magnetic order in half, and typically differed by a factor of two in the rest."}, "notes": ["The remaining notes are on the crystal's structure and ground state.", "r²SCAN+U can choose the wrong magnetic order, or give one to a crystal that really has none."], "caution": "The crystal's structure or ground state is in some doubt; see the notes after the results.", "structure": {"cell": {"a": 5.744, "b": 16.136, "c": 5.746}, "sites": [["Ba", "8h", 0, 0.1158, 0.4947], ["Mn", "4a", 0, 0, 0], ["Mn", "4e", 0, 0.25, 0.0416], ["O", "4c", 0.25, 0.25, 0.25], ["O", "8g", 0.25, 0.0045, 0.25], ["O", "8h", 0, 0.1387, 0.9593]], "relaxed_in": "r²SCAN+U (U = 1.7 eV on Mn)", "starting_structure": "a calculated one from the Materials Project"}, "values": {"log_moment_slope_with_log_volume": 0.17, "hydrostatic_bulk_modulus_GPa": 96.6}, "ground_state": {"method": "r²SCAN+U", "program": "dft", "energy_above_hull_meV_per_atom": 76, "magnetic_order": "ferromagnetic", "kind_of_order_is_decided_in_this_method": false}, "notes_on_the_results": {"notes": ["With 2% less and more volume (steps of 0.02 in ln V), and the shape and atoms relaxed, in the same magnetic order, the pressure changes by +2.03 and −1.83 GPa, which is a bulk modulus of 96.6 GPa. Each 1% of volume changes a by 0.33%, b by 0.32% and c by 0.35%.", "The integral of the spin density's size, which is 0.97 μB per atom, changes by −0.36% when squeezed and by +0.34% when stretched, so d ln m/d ln V is 0.17. The net moment doesn't change.", "The remaining notes are on the crystal's structure and ground state.", "The crystal's relaxation began in space group Ima2 with 18 atoms in the primitive cell, and ended within 0.03 Å of the higher symmetry of space group Imma.", "The crystal lies 76 meV per atom above another structure of this formula, one from our own calculations in space group Ama2.", "The crystal comes out as a metal with its U, which suits insulators: a U favours moments, and an order of charges or orbitals that would open a gap can be missed."]}, "run_times": {"this_property": ["r²SCAN+U relaxation in a fixed cell, 8 runs (18 atoms, 432 k-points, spin-polarised): from 92 s (3 steps) to 2.4 min (5 steps) on 16 vCPUs, summing to 15 min."]}}